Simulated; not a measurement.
{"formula": "Na2TiF6", "space_group": "P321", "property": "electric field gradients and quadrupole couplings", "method": {"name": "r²SCAN", "program": "dft", "known_error": "In our tests on 74 crystals, 83 quadrupole couplings of various elements lay typically 10% from the measured ones, and within 25% four times in five, though small ones can be far off."}, "notes": ["The gradients are for atoms at rest. Vzz is the tensor's principal value of largest size. A coupling is the size of eQVzz/h, for the isotope's tabulated quadrupole moment Q (Stone, IAEA, INDC(NDS)-0833, 2021). A site's number counts its element's sites in the structure's order.", "The remaining notes are on the crystal's structure and ground state.", "The gap of a halide in r²SCAN is typically 25 to 35% too narrow, by our tests."], "values": {"sites": {"Na1": {"Vzz_1e21_V_per_m2": -0.23, "asymmetry": 0.66, "Vzz_axis": "at 65° to its shortest bond (to F)", "isotope": "23Na", "quadrupole_coupling_size_MHz": 0.571, "highest_NQR_line_MHz": 0.306}, "Na2": {"Vzz_1e21_V_per_m2": 0.35, "asymmetry": 0.79, "Vzz_axis": "at 77° to its shortest bond (to F)", "isotope": "23Na", "quadrupole_coupling_size_MHz": 0.888, "highest_NQR_line_MHz": 0.488}, "Ti1": {"Vzz_1e21_V_per_m2": 0.34, "asymmetry": 0.0, "isotope": "49Ti", "quadrupole_coupling_size_MHz": 2.05, "highest_NQR_line_MHz": 0.439}, "Ti2": {"Vzz_1e21_V_per_m2": 0.41, "asymmetry": 0.0, "isotope": "49Ti", "quadrupole_coupling_size_MHz": 2.43, "highest_NQR_line_MHz": 0.52}, "F1": {"Vzz_1e21_V_per_m2": 4.59, "asymmetry": 0.09}, "F2": {"Vzz_1e21_V_per_m2": 4.78, "asymmetry": 0.26}, "F3": {"Vzz_1e21_V_per_m2": 4.64, "asymmetry": 0.24}}}, "structure": {"cell": {"a": 9.163, "c": 5.076}, "sites": [["Na", "3e", 0.3724, 0, 0], ["Na", "3f", 0.708, 0, 0.5], ["Ti", "1a", 0, 0, 0], ["Ti", "2d", "1/3", "2/3", 0.5001], ["F", "6g", 0.0837, 0.1933, 0.7898], ["F", "6g", 0.1407, 0.5904, 0.7108], ["F", "6g", 0.2252, 0.4728, 0.2897]], "relaxed_in": "r²SCAN", "starting_structure": "a calculated one from the Materials Project"}, "ground_state": {"method": "r²SCAN", "program": "dft", "energy_above_hull_meV_per_atom": 0, "magnetic_order": "none"}, "run_times": {"this_property": ["r²SCAN single point with electric field gradients (27 atoms, 128 k-points): 11 s on 16 vCPUs (AMD EPYC)."]}}